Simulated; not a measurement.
{"film": "amorphous InGaZnO₄", "defect": "an oxygen vacancy", "method": "Plane-wave PAW DFT in VASP 6.6.1, with the potentials In_d, Ga_d_GW, Zn, O and H, at 450 eV, in a periodic amorphous cell of about 72 metal atoms, made self-consistent at the one k-point (¼, ¼, ¼). Each run begins with a rough one in PBEsol, which in a charged cell gives a BRMIX warning, as it starts from neutral atoms. Every run is a single point at a structure that r²SCAN relaxed in our DFT code, in a cell that a learned potential had quenched. A defect's structure is a minimum from a search about one site. It needn't be the lowest there, nor its charge the stable one. The cell has one defect for about 100 O, and a uniform background cancels any charge. Its O are matched to the perfect film's by the least movement, which also names any vacant site, and a distance from the defect is from the nearest of that site and its H. r²SCAN and LAK are meta-GGAs, and HSE06 is a screened hybrid. A shift is a core electron's binding energy, as XPS sees it, less its element's mean in the perfect cell. An initial-state shift has no hole, and is that of the depth of r²SCAN's 1s level, for the metals too. A shift with the hole comes from the cost in total energy of taking an electron from one atom's O 1s, In 3d, Ga 2p or Zn 2p shell and out of the cell, while the valence electrons relax, without spin, and the atoms and the other core electrons are held. That cost less the 1s level's depth is set against its mean over eight O, or two atoms of that metal, drawn at random from the perfect cell, and the difference is added to the initial-state shift. A defect's cell is aligned with the perfect one on the levels of the half of the atoms that lie furthest from the defect. The atoms described are any hydroxyl's O, the nearest metal to any H on metal and, where electrons are trapped, the nearby metal or pair of metals whose spheres gain most s electrons in r²SCAN. Beside an H, those must also match the metals that hold the electrons in our DFT code. If that leaves no O or no metal, the most changed one is added, which is that within 4 Å whose 1s level the defect moves most, up or down. In, Ga and Zn count as bonded to O within 2.65, 2.35 and 2.5 Å, and to H within 2.45, 2.2 and 2.25, and H to O within 1.3.", "film's_making": "The film is modelled by 8 cubic, periodic and stoichiometric cells of 168 atoms, with no surface and no hydrogen of their own. A learned potential cooled each from a melt, at 10 K/ps from 1,900 to 700 K, at no pressure. r²SCAN relaxed the cells to zero pressure, though a cube keeps a shear stress of about 1 GPa, and aged them: it put a vacancy (neutral, and +2) or a proton at each O, or a hydride beside each metal atom, relaxed, undid that and relaxed again, and kept any form that was over 0.04 eV lower with no O–O or metal–metal bond. A wider search can still find lower ones. A sputtered or ALD film isn't made so, and its structure may differ.", "known_errors": "An initial-state shift can have the wrong sign beside a defect: in our first 450 or so defects, r²SCAN's hole added 0.4 to 1.0 eV at a hydroxyl, and took 0.3 to 1.0 eV from a metal with trapped electrons, 0.2 ± 0.1 from a hydride's metal and 0.1 ± 0.2 from an O beside a vacancy. Beside a charged defect that was alone, with no free carriers, the shifts would be roughly 0.2 eV higher for each positive charge and lower for each negative one, which can be 100% of them, and that isn't added. The few drawn atoms leave the zero of the shifts with a hole unsure by about 0.04 eV, or 8% of a shift of 0.5 eV. In five defects' cells, a cutoff of 600 eV or four k-points moved r²SCAN's shifts by at most 0.01 eV, or 2% of their mean size. Between gases, such shifts were within about 5% of those of PySCF with all electrons, though each metal had only two or three gases. No larger cell was tried, and no second code has repeated a film.", "lab_check": "Against hydroxyls' measured O 1s shifts in eight crystalline hydroxides and oxyhydroxides, r²SCAN's were 14% (0.16 eV) off on average, mostly too small, which passes our bar of 25%. LAK's and HSE06's were 12% off. In amorphous InGaZnO₄, ZnGa₂O₄ and ZnAl₂O₄, seven separations of O 1s from a metal's line, less the same in that metal's own oxide, were 92% (0.23 eV) off in r²SCAN, which misses that bar, though the sources themselves scatter by 0.1 to 0.3 eV. The shifts of metal–metal bonds in GaSe and InSe had the right sign and were 33% too small, but are too few for a test. No shift at a vacancy or a hydride was checked.", "series": "XPS shifts: oxygen vacancies in amorphous InGaZnO₄", "cell": {"name": "cell 2, site 89", "atoms_with_no_defect": "In24 Ga24 Zn24 O96", "side_Å": 12.93, "film's_density_g/cm³": 5.84}, "charge": "0", "metals_about_the_vacant_site_in_the_perfect_film": "Ga2Zn", "atoms_within_4_Å_of_the_defect_or_described_below,_by_their_numbers_in_this_cell,_xyz_in_Å": "the vacant site: 0.00 0.00 0.00; Ga 26: -0.96 0.13 -0.50; O 101: 0.58 0.40 -1.46; O 122: -0.91 -1.62 0.26; Zn 62: 1.95 -0.58 -0.55; O 127: -1.81 1.49 0.37; O 86: -1.64 -0.58 -2.14; Ga 37: -0.67 2.10 1.80; O 109: -0.75 0.50 2.71; O 146: 0.74 2.67 0.79; O 117: 1.58 -1.73 1.80; Ga 35: 0.45 -2.84 0.82; O 84: 1.73 -2.44 -0.75; Ga 31: 0.05 -0.34 -3.15; O 145: 3.12 0.71 0.09; Ga 40: -2.24 -2.27 -1.03; In 23: 0.99 -0.42 3.29; Zn 64: 2.61 2.30 1.54; O 102: -3.70 -0.90 -0.58; O 150: 0.74 3.24 -2.12", "about_this_form": ["In r²SCAN this form's highest filled level lies 0.3 to 0.7 eV under the conduction edge. "], "atoms": [{"line": "O 1s of atom 146", "is": "the most changed O within 4 Å", "neighbours_(and_how_many_O_each_metal_has)": "Ga at 1.82 Å (4 O), Ga at 1.84 Å (4 O), Zn at 2.05 Å (6 O)", "from_the_defect_Å": 2.88, "in_the_perfect_film": "Ga at 1.91 Å (4 O), Ga at 1.92 Å (4 O), Ga at 1.97 Å (5 O), Zn at 2.06 Å (6 O)", "moved_from_there_Å": 0.21, "initial-state_shift_in_r²SCAN_eV": -0.27, "of_which_the_change_from_the_perfect_film_eV": -0.62, "shift_with_the_hole_eV": {"r²SCAN": 0.12, "LAK": 0.15, "HSE06": 0.12}}, {"line": "Ga 2p of atom 40", "is": "a metal with a share of the trapped electrons", "neighbours": "O at 1.96, 2.05 and 2.11 Å; nearest metal Zn at 2.54 Å", "from_the_defect_Å": 3.35, "in_the_perfect_film": "O at 1.82, 1.84, 1.84 and 1.87 Å; nearest metal Ga at 3.08 Å", "moved_from_there_Å": 1.62, "s_electrons_gained_in_r²SCAN": 0.27, "initial-state_shift_in_r²SCAN_eV": 0.19, "of_which_the_change_from_the_perfect_film_eV": 0.26, "shift_with_the_hole_eV": {"r²SCAN": -0.31, "LAK": -0.28, "HSE06": -0.38}}], "other_atoms_within_4_Å": {"columns": "the atom (and its neighbours), its distance from the defect in Å, its initial-state shift in r²SCAN, and the change in that from the perfect film, in eV", "rows": ["Ga 26 (4 O, was 5 O) 1.09 0.56 0.24", "O 101 (Ga2Zn, was Ga3) 1.62 -0.03 -0.52", "O 122 (Ga3, was Ga2Zn) 1.88 0.42 0.33", "Zn 62 (3 O, was 4 O) 2.11 0.62 0.35", "O 127 (InGa2) 2.38 0.56 0.60", "O 86 (InGa3, was InGa2) 2.76 0.49 0.40", "Ga 37 (4 O) 2.84 0.12 -0.12", "O 109 (In2Ga) 2.86 0.02 0.02", "O 117 (In2Ga, was In2GaZn) 2.95 0.51 -0.09", "Ga 35 (5 O) 2.99 0.48 0.36", "O 84 (InGaZn2) 3.09 0.10 -0.12", "Ga 31 (5 O, was 4 O) 3.17 0.09 0.04", "O 145 (InZn3) 3.20 0.02 0.09", "In 23 (5 O) 3.47 -0.03 -0.19", "Zn 64 (6 O) 3.81 -0.52 -0.03", "O 102 (In2Ga2, was InGa2) 3.85 0.38 0.32", "O 150 (Ga3) 3.94 0.50 -0.02"]}, "initial-state_shifts_in_r²SCAN_of_the_cell's_95_O": {"mean_change_from_the_perfect_film_of_the_11_within_4_Å_eV": 0.03, "greatest_eV": {"here": 0.69, "at_the_same_sites_in_the_perfect_film": 0.64}, "number_over_+0.8_eV": {"here": 0, "at_the_same_sites_in_the_perfect_film": 0}}, "mean_seconds_for_one_hole_on_16_vCPUs,_with_the_last_two_starting_from_r²SCAN's_orbitals": {"the start in PBEsol": 264, "r²SCAN": 483, "LAK": 588, "HSE06": 3180}, "run_times": ["r²SCAN ground state, with core levels and field gradients, in VASP, 2 runs (167 to 168 atoms): 585 to 1,333 s each on 16 vCPUs (AMD EPYC, Intel Xeon).", "single points with a core hole in r²SCAN, then LAK, then HSE06, in VASP, 2 runs (167 atoms): 3,818 to 5,217 s each on 16 vCPUs (AMD EPYC, Intel Xeon).", "LAK ground state, with core levels and field gradients, in VASP (167 atoms): 512 s on 16 vCPUs (Intel Xeon).", "HSE06 ground state, with core levels and field gradients, in VASP (167 atoms): 4,962 s on 16 vCPUs (Intel Xeon)."]}